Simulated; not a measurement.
{"material": "amorphous Si₉Te₆₂Se₂₉", "nominal_atomic_percent": {"Se": 29.0, "Si": 9.0, "Te": 62.0}, "how_its_cells_were_made": "A learned potential (a NEP) cooled 6 melts of about 100 atoms (starting temperature 1200 K) at 0.7 K/ps, under 0.3 GPa, and another, PET-MAD, annealed them. VASP, in r²SCAN+rVV10 without spin, then relaxed each glass's atoms and volume at 0 K. The melts were cooled under a load, which was chosen to bring six trial glasses near their measured densities. So fast a quench leaves more disorder than a real glass has, and the composition may really crystallise or unmix.", "cell": "Number 4 of 6. One cell's values scatter about the glass's.", "atoms_in_the_cell": {"Se": 29, "Si": 9, "Te": 62}, "structure": {"method": "A learned potential's quench, last relaxed in r²SCAN+rVV10 by our DFT code.", "cubic_cell_side_angstrom": 15.049, "positions_angstrom": {"Se": [[8.0, 1.37, 2.04], [8.99, 6.7, 1.94], [10.78, 0.19, 10.0], [2.22, 12.03, 14.49], [12.06, 2.32, 12.87], [11.78, 4.61, 7.04], [5.47, 13.07, 1.74], [5.88, 7.69, 10.92], [2.23, 10.1, 9.09], [9.96, 1.26, 6.65], [10.05, 14.1, 3.61], [10.09, 7.59, 5.25], [9.22, 12.66, 12.54], [10.42, 11.03, 5.87], [14.75, 11.72, 11.47], [0.1, 1.04, 2.29], [12.36, 2.16, 4.3], [12.17, 13.6, 13.16], [12.96, 13.83, 5.55], [2.18, 7.07, 10.7], [3.69, 1.6, 1.8], [12.3, 5.23, 3.12], [5.15, 4.75, 0.45], [9.09, 4.08, 4.44], [12.52, 11.42, 2.72], [7.9, 9.22, 13.12], [8.36, 5.56, 8.16], [1.16, 12.72, 4.89], [1.84, 4.5, 2.42]], "Si": [[12.17, 0.34, 11.71], [10.26, 6.31, 7.14], [10.78, 3.13, 5.62], [11.3, 0.29, 5.05], [4.02, 3.83, 2.19], [11.46, 12.49, 4.43], [10.16, 5.95, 3.67], [1.61, 2.45, 1.41], [9.36, 10.83, 13.9]], "Te": [[9.49, 1.63, 14.07], [14.59, 0.71, 10.87], [13.77, 10.71, 7.75], [6.53, 6.83, 6.81], [1.51, 1.43, 5.62], [0.35, 10.26, 5.49], [2.95, 14.8, 11.72], [6.69, 10.53, 5.22], [13.55, 1.53, 0.14], [3.64, 7.91, 5.48], [11.64, 9.75, 13.95], [10.72, 9.64, 2.23], [0.18, 8.58, 9.15], [7.11, 0.7, 10.43], [6.72, 13.44, 6.36], [2.09, 10.03, 2.65], [3.88, 11.28, 5.15], [5.12, 2.29, 11.92], [6.47, 1.61, 4.2], [4.69, 13.76, 4.04], [2.16, 10.94, 11.58], [3.29, 8.17, 14.42], [11.43, 10.3, 11.23], [7.19, 9.69, 7.81], [13.72, 7.33, 3.16], [3.76, 14.12, 14.3], [11.13, 6.14, 10.77], [3.02, 14.89, 7.26], [4.6, 10.53, 0.39], [5.56, 0.99, 7.21], [4.74, 13.37, 10.05], [5.53, 4.24, 4.14], [2.06, 4.53, 10.49], [10.38, 5.87, 13.74], [11.45, 7.96, 8.58], [14.57, 13.13, 9.37], [5.64, 11.35, 11.68], [1.84, 5.91, 6.17], [14.5, 14.27, 13.93], [9.07, 8.8, 10.79], [13.02, 5.77, 14.77], [14.45, 7.23, 5.86], [9.31, 4.2, 0.6], [8.64, 11.25, 1.25], [3.5, 4.48, 13.45], [8.91, 2.62, 11.25], [0.86, 9.1, 0.24], [10.62, 12.65, 7.91], [4.44, 7.21, 9.03], [0.5, 3.06, 7.58], [6.73, 1.23, 14.84], [14.42, 6.87, 12.71], [6.23, 8.81, 1.97], [6.84, 13.31, 13.48], [1.25, 12.68, 2.23], [4.25, 4.36, 8.71], [3.98, 7.32, 2.67], [8.0, 12.43, 8.79], [6.95, 4.47, 11.92], [13.71, 5.06, 10.73], [1.0, 2.88, 14.03], [13.28, 1.74, 8.58]]}}, "density": {"method": "The volume that VASP's r²SCAN+rVV10 gave after the learned potential's quench.", "known_error": "It was about 4% under the measured density in 32 chalcogenide glasses and films.", "g_per_cm3": 5.09}, "thermal_conductivity": {"method": "Calculated by the harmonic theory of Allen and Feldman, in r²SCAN+rVV10 without spin, by our plane-wave PAW DFT code. That relaxed the cell's atoms again at its volume, to 0.003 eV/Å, and found its force constants by perturbation theory, at 300 eV and Γ. They were interpolated to 4×4×4 wavevectors. The long-ranged forces of the Born charges are left out in this cell, where the filled and empty levels at that k-point, which may be a defect's, lie within 0.5 eV, and the levels there are smeared by 0.05 eV. A mode's diffusivity sums its couplings to the others by the heat flux, and we gave that sum's delta function a Gaussian's standard deviation of 0.3 meV, which is four spacings of the lower half of the modes. The modes have Bose–Einstein statistics, and the structure is frozen at every temperature. Anharmonicity, the long free paths of sound waves, any electrons' heat and a film's interfaces are left out.", "known_error": "It usually reads low, and it failed its check on changes. For about 35 chalcogenide glasses and films at room temperature, it gave a median of about 0.75 of the measured value, and 0.6 to 1.15 for eight in ten. Most bulk selenides read about 0.7, as did Ge₂Sb₂Te₅, the best-measured film, while one laboratory's films and two Te-rich glasses mostly read high. It followed the changes among bulk Ge–Ga–Se glasses, but among like tellurides it did worse than assuming none. Other temperatures are unchecked, and many such glasses soften or crystallise below 600 K.", "at_300_k_w_per_m_k": 0.127, "along_x_y_and_z_at_300_k_w_per_m_k": [0.114, 0.133, 0.134], "by_temperature_w_per_m_k": {"100 K": 0.12, "150 K": 0.124, "200 K": 0.126, "250 K": 0.127, "300 K": 0.127, "400 K": 0.128, "500 K": 0.128, "600 K": 0.128}}, "run_times": ["r²SCAN+rVV10 relaxation, perturbation theory and Allen–Feldman sums in our DFT code (100 atoms): 3,048 s on 16 vCPUs (AMD EPYC)."]}